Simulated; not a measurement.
{"title": "F₂ breaking the last Si–Ge back bond of (*Ge)SiF₃, on Si(100)-(2×1), with one F on each dimer atom (after 2 F₂)", "sort": "cleavage of the last back bond", "process": "chemical etching, by neutral molecules or atoms in a vacuum, with no ions, light or solvent", "equation": "(*Ge)SiF₃ + F₂(g) → *GeF + SiF₄(g)", "notation": "A star marks an atom that is bound to the rest of the solid, a dot a dangling bond, and (g) one molecule or atom in the gas.", "surface": "Si(100)-(2×1), with one F on each dimer atom. Ge took the place of three of the Si atoms that bind the reacting atom to the solid. The surface had already been through (*Ge)₂(*GeF)SiF + F₂(g) → (*Ge)₂SiF₂ + *GeF₂. Then came (*Ge)₂SiF₂ + F₂(g) → (*Ge)SiF₃ + *GeF. Each earlier step gave the lowest such product that a search found, whatever its barrier.", "molecules": ["F₂, fluorine"], "series": [{"series": "A molecule breaks one of a surface atom's bonds (the proton's relay: none; the surface: Si(100)-(2×1), with one F on each dimer atom; the site: 1; the bond: to *Ge (a back bond); the atom's end groups: F₃; the atom's bonds to the solid: 1; the earlier steps: 2 × F₂; the atom's replaced neighbours: 3 Ge)", "what_changes": "the etchant", "here": "F₂"}, {"series": "A molecule breaks one of a surface atom's bonds (the etchant: F₂; the proton's relay: none; the surface: Si(100)-(2×1), with one F on each dimer atom; the site: 1; the atom's end groups: F₃; the atom's bonds to the solid: 1; the earlier steps: 2 × F₂; the kind of bond: one to the solid)", "what_changes": "the atom's replaced neighbours", "here": "3 Ge, bond to *Ge (a back bond)"}, {"series": "A molecule breaks one of a surface atom's bonds (the etchant: F₂; the proton's relay: none; the surface: Si(100)-(2×1), with one F on each dimer atom; the site: 1; the atom's end groups at first: F; the atom's replaced neighbours: 3 Ge; the kind of bond: one to the solid; the earlier steps' gas: F₂)", "what_changes": "the number of earlier steps on that atom, and where an atom has unlike bonds the one that breaks", "here": "2, (*Ge)SiF₃, bond to *Ge (a back bond)"}, {"series": "A molecule breaks one of a surface atom's bonds (the etchant: X₂; the proton's relay: none; the surface: Si(100)-(2×1), with one X on each dimer atom; the site: 1; the bond: to *Ge (a back bond); the atom's end groups: X₃; the atom's bonds to the solid: 1; the earlier steps: 2 × X₂; the atom's replaced neighbours: 3 Ge)", "what_changes": "the halogen X", "here": "F"}], "method": {"slab": "The slab was cut from the bulk crystal, with 7 atomic layers and an H-capped back. The lowest 2 layers and their H are held. For this record DFT relaxed all but the 32 held atoms of the slab's 84 (Ge₃Si₅₃H₁₆F₁₂), in a periodic cell of 10.87 by 10.87 Å at 90° (1.18 nm²) that is 27.5 Å high.", "dft": "Plane-wave PAW DFT, with a cutoff of 570 eV (around which the plane waves fade out), a 2×2 mesh of k-points shifted from Γ by 0.5 and 0.5 of a step, Gaussian smearing of 0.01 eV and a dipole correction. Each gas is one molecule in a box, at the same cutoff. Structures were converged on r²SCAN+rVV10's own forces, to 0.03 eV/Å unless a doubt says otherwise, by our optimiser, in which a learned potential only chooses the next point. Each energy is then a single point with a search for lower electronic states, magnetic ones included. The values in HSE06-D3(BJ), rev-vdW-DF2, RPBE and ωB97M-V are such single points on r²SCAN+rVV10's structures, and not those methods' own minima or saddles. RPBE has no dispersion term, so can put a state that dispersion binds, as it does a large adsorbed molecule, far too high.", "search": "Paths were searched with the potential PET-MAD (PET-MAD-S 1.6, learned from r²SCAN without spin), with D3(BJ) added. From 1 choice of reacting atoms it relaxed 112 poses with the bonds half made, tried to climb from 18 of them to saddles, and drove the bonds from 26 other starts, and found 3 paths, repeats included. One of the lowest paths was then tried in DFT. A path, or another reaction altogether, may exist. Beside those counts, a second search from 40 new starts, with another learned potential, offered DFT no further path. Paths that begin after some other reaction were refused. That was so for 7 of the first search's tries, so another reaction may come first. The lowest product was also sought by a second search, from new starts. DFT also relaxed an adsorbed form that an earlier search had met on this surface, for this step or another. That gave the adsorbed complex. In a further try DFT led the etchant to the bond along 1 open line, which PET-MAD had helped to choose. On a line, one of the etchant's atoms was held near points 0.2 Å apart while the rest relaxed roughly, and was then let go. Saddles were sought freely from the humps of any line that ended as asked. Of 1 start, none gave the step's new bonds with no other change, and 1 took the etchant to another atom or bond.", "zero_point_terms": "They are harmonic, from the vibrations of 14 atoms at and around the reacting bonds, with all the others held.", "warnings": "The optimiser's points go through the program's interface for dynamics, which can warn of a trajectory's energy whenever the search jumps to an unrelated structure. A real change of electronic state at a given structure shows against its single point, and is then listed as a doubt."}, "known_errors": ["Where 17 saddles from the same search were set against experiments, mostly for small molecules on silicon and metals, r²SCAN+rVV10's energy from the gas was off by 0.38 eV on average (70% of their mean size), and too low in 16. Against seven measured activation energies of eliminations from silanes, halodisilanes and germanes in the gas, r²SCAN+rVV10 with zero-point terms was off by 0.18 eV on average (8%), and missed our mark on the changes between like reactions (0.28 eV off, or about 100% of their mean size). On those molecules ωB97M-V (7%) and CCSD(T) (5%) met our marks. The highest step of one atom's removal didn't predict the measured activation energies of eight whole etches of Si and SiO₂, and missed our mark. Three of those, all by halogens or their atoms, had a stage for which no path to a stable product was found, and the other five were off by 0.8 eV on average (about 80%).", "In a random 44 steps with a whole barrier, a harder search from another seed moved that by a mean 0.04 eV (3%), and lowered no highest saddle by over 0.05 eV, but in two it found only a barrier 0.3 or 0.5 eV (5 or 48%) higher. Of eight with a partial or stray path, it lowered one by 1.05 eV (75% of those barriers' mean). Of 11 with no barrier, it gave a saddle in one. ", "Energies are electronic ones, extrapolated to no smearing, with no zero-point, thermal or entropy terms and no spin–orbit coupling. They hold for this slab and coverage, and the slab's size wasn't varied for this case.", "A surface that earlier steps prepared may not be in its lowest form. ", "The earlier steps leave the group in a pit, where its neighbours' new atoms can press on it, and its leaving relieves that strain. "], "doubts": ["In this step both of the molecule's halves form new bonds. A step in which one atom is taken and the rest escapes as a radical wasn't searched, and may be easier."], "reacting_bonds": {"mechanism_searched": "The reacting Si atom gains F, and the Ge atom from which it parts gains F.", "where_the_product's_search_began": "directly", "bonds_to_form": ["Si49–F85", "Ge41–F86"], "bonds_to_break": ["F85–F86", "Si49–Ge41"]}, "outcome": "No path for this step was found, so the barrier is unknown. The search ended thus: “It reacted in another way first.” The product is the lowest that a separate search with the potential found, relaxed by DFT.", "values": [{"quantity": "barrier", "definition": "No path was found.", "eV": null}, {"quantity": "adsorption energy", "definition": "The energy of the adsorbed complex less that of the reactants apart. It's negative where the gas binds, before it reacts. Only places near the reacting sites were searched.", "eV": {"r²SCAN+rVV10": -0.19, "HSE06-D3(BJ)": -0.03, "rev-vdW-DF2": -0.1, "RPBE": 0.19, "ωB97M-V": -0.12}, "agreement": "The slab's 4 methods with dispersion agree on the sign, and span 0.16 eV, or 84% of r²SCAN+rVV10's value. RPBE, without dispersion, has the opposite sign to r²SCAN+rVV10.", "zero_point_term_to_add_eV": {"r²SCAN+rVV10": 0.02}}, {"quantity": "reaction energy", "definition": "The energy of the products apart less that of the reactants apart. It's negative where the step releases energy.", "eV": {"r²SCAN+rVV10": -6.82, "HSE06-D3(BJ)": -6.67, "rev-vdW-DF2": -6.6, "RPBE": -7.04, "ωB97M-V": -6.8}, "agreement": "The slab's 4 methods with dispersion agree on the sign, and span 0.22 eV, or 3% of r²SCAN+rVV10's value. RPBE, without dispersion, has the same sign as r²SCAN+rVV10.", "zero_point_term_to_add_eV": {"r²SCAN+rVV10": 0.05}}], "states": {"about": "All of these are r²SCAN+rVV10's, unless a key names another method. An atom's number is its place in the cell, and a bonded neighbour is any atom within about 1.3 times the sum of the covalent radii, which at a saddle can be a mere contact. Energies count from the surface before the step, with any arriving gas far away. Bader's charges are left out where their basins were doubtful, and on a slab with covalent bonds between like atoms, where their signs can mislead. Löwdin's are on another scale, and are too positive by the electrons that their orbitals miss, as their mean shows. A slab's gap and edges are those of the whole thin slab at its k-points, surface states and underside included, so they aren't the material's own. Those points omit Γ, so they can overstate even the slab's gap, and serve only to compare states. Where a molecule has no bound empty level, its LUMO is a state of its box. The dipole is the whole cell's, and is positive where its positive end is on top.", "in_order": [{"state": "the surface before the step", "is": "a minimum", "lengths_Å": {"Si49–Ge41": 2.37}, "bonded_neighbours_Å": {"Ge41": "Si49 2.37, Si50 2.39, Si34 2.39, Si37 2.40", "Si49": "F73 1.56, F83 1.60, F81 1.60, Ge41 2.37"}, "loewdin_charges_e": {"Ge41": -0.21, "Si49": 1.73, "mean of all atoms": 0.04}, "gap_eV": {"r²SCAN+rVV10": 1.61, "HSE06-D3(BJ)": 2.06}, "band_edges_from_the_vacuum_eV": {"r²SCAN+rVV10": {"highest_filled": -7.04, "lowest_empty": -5.44}, "HSE06-D3(BJ)": {"highest_filled": -7.43, "lowest_empty": -5.37}}, "dipole_e_Å": -1.2}, {"state": "the arriving gas", "is": "a molecule of F₂", "lengths_Å": {"F85–F86": 1.4}, "bonded_neighbours_Å": {"F85": "F86 1.40", "F86": "F85 1.40"}, "loewdin_charges_e": {"F85": 0.02, "F86": 0.02, "mean of all atoms": 0.02}, "homo_lumo_gap_eV": {"r²SCAN+rVV10": 4.73, "HSE06-D3(BJ)": 7.19}}, {"state": "the adsorbed complex", "is": "a minimum off the path, the lowest that was found with the gas whole, which may lie at another site", "energy_eV": -0.19, "lengths_Å": {"F85–F86": 1.4, "F85–F74": 2.48, "F86–Ge52": 3.21}, "bonded_neighbours_Å": {"Ge52": "F82 1.72, F76 1.76, Si44 2.37, Si43 2.39", "F74": "Si50 1.60", "F85": "F86 1.40", "F86": "F85 1.40"}, "loewdin_charges_e": {"Ge52": 1.05, "F74": -0.45, "F85": 0.01, "F86": 0.02, "mean of all atoms": 0.04}, "gap_eV": {"r²SCAN+rVV10": 1.51, "HSE06-D3(BJ)": 2.06}, "dipole_e_Å": -1.19}, {"state": "the surface after the step", "is": "a minimum", "lengths_Å": {"Ge41–F86": 1.79}, "bonded_neighbours_Å": {"Ge41": "F86 1.79, Si37 2.37, Si50 2.38, Si34 2.43", "F86": "Ge41 1.79"}, "loewdin_charges_e": {"Ge41": 0.45, "F86": -0.48, "mean of all atoms": 0.04}, "gap_eV": {"r²SCAN+rVV10": 1.54, "HSE06-D3(BJ)": 2.01}, "band_edges_from_the_vacuum_eV": {"r²SCAN+rVV10": {"highest_filled": -7.0, "lowest_empty": -5.46}, "HSE06-D3(BJ)": {"highest_filled": -7.39, "lowest_empty": -5.38}}, "dipole_e_Å": -1.18}, {"state": "the leaving gas", "is": "a molecule of SiF₄", "lengths_Å": {"Si49–F85": 1.56}, "bonded_neighbours_Å": {"Si49": "F83 1.56, F85 1.56, F81 1.56, F73 1.56", "F85": "Si49 1.56"}, "loewdin_charges_e": {"Si49": 2.19, "F85": -0.47, "mean of all atoms": 0.06}, "homo_lumo_gap_eV": {"r²SCAN+rVV10": 10.51, "HSE06-D3(BJ)": 11.53}}]}, "structures": {"about": "Positions in Å of the reacting groups and the atoms that hold them, with the vacuum along +z. The minima and saddles are r²SCAN+rVV10's. The slab is periodic in its plane, so two bonded atoms may be printed a cell apart.", "the surface before the step": "Si34 2.74 8.23 12.43; Si37 5.35 5.40 12.35; Ge41 4.15 6.88 13.81; Si49 2.77 6.48 15.69; Si50 6.04 7.75 14.97; F73 3.32 5.65 16.90; F81 1.22 6.19 15.47; F83 2.72 8.00 16.20", "the surface after the step": "Si34 2.67 8.11 12.48; Si37 5.55 5.44 12.18; Ge41 4.27 6.74 13.69; Si50 6.01 7.65 15.04; F86 3.75 5.24 14.51"}, "run_times": ["r²SCAN+rVV10 relaxation, with the learned potential PET-MAD choosing the steps, 20 runs (80 to 86 atoms): 29 to 260 s each on 16 vCPUs (AMD EPYC, AMD EPYC 9755, Intel Xeon, Intel Xeon 6975P-C).", "r²SCAN+rVV10 single point, with a search for lower electronic states, 23 runs (80 to 86 atoms): 50 to 383 s each on 16 vCPUs (AMD EPYC, AMD EPYC 9755, Intel Xeon).", "search for the lowest product with the learned potential PET-MAD and D3(BJ), 3 runs (82 to 86 atoms): 106 to 293 s each on 16 vCPUs (AMD EPYC, Intel Xeon).", "r²SCAN+rVV10 relaxation of a molecule in the DFT code, with the learned potential PET-MAD choosing the steps, 3 runs (2 to 5 atoms): 15 to 25 s each on 8 vCPUs (AMD EPYC).", "r²SCAN+rVV10 single point of a molecule in the DFT code, with a search for lower electronic states, 3 runs (2 to 5 atoms): 18 to 27 s each on 8 vCPUs (AMD EPYC).", "relaxations with the learned potential PET-MAD and D3(BJ) (84 atoms): 178 s on 8 vCPUs (AMD EPYC).", "search for the step's paths with the learned potential PET-MAD and D3(BJ), 2 runs (86 atoms): 1,609 to 5,450 s each on 16 vCPUs (AMD EPYC).", "starts for a second search with the learned potential PET-MAD and D3(BJ), 2 runs (86 atoms): 243 to 375 s each on 8 vCPUs (AMD EPYC).", "searches for saddles and their ends with a learned potential, and not DFT, 2 runs (86 atoms): 33 to 39 s each on one shared H100.", "r²SCAN+rVV10 search for saddles and their ends in the DFT code, with the learned potential PET-MAD choosing the steps, 2 runs (86 atoms): 2,617 to 9,990 s each on 16 vCPUs (AMD EPYC, Intel Xeon 6975P-C).", "first guesses at the step's saddles with the learned potential PET-MAD and D3(BJ) (86 atoms): 470 s on 16 vCPUs (AMD EPYC).", "relaxations with a learned potential, and not DFT (81 atoms): 17 s on one shared H100.", "checks of the proposed structures with the learned potential PET-MAD and D3(BJ) (86 atoms): 26 s on 8 vCPUs (Intel Xeon).", "rev-vdW-DF2 single point of a molecule in the DFT code, with a search for lower electronic states, 2 runs (2 to 5 atoms): 8 to 17 s each on 8 vCPUs (AMD EPYC).", "RPBE single point of a molecule in the DFT code, with a search for lower electronic states, 2 runs (2 to 5 atoms): 5 to 10 s each on 8 vCPUs (AMD EPYC).", "HSE06-D3(BJ) single point of a molecule in the DFT code, with a search for lower electronic states, 2 runs (2 to 5 atoms): 14 to 16 s each on 8 vCPUs (AMD EPYC).", "ωB97M-V single point of a molecule in the DFT code, with a search for lower electronic states, 2 runs (2 to 5 atoms): 33 to 40 s each on 8 vCPUs (AMD EPYC).", "rev-vdW-DF2 single point, with a search for lower electronic states, 4 runs (81 to 86 atoms): 43 to 127 s each on 16 vCPUs (AMD EPYC, AMD EPYC 9755, Intel Xeon).", "RPBE single point, with a search for lower electronic states, 4 runs (81 to 86 atoms): 34 to 72 s each on 16 vCPUs (AMD EPYC, AMD EPYC 9755, Intel Xeon).", "HSE06-D3(BJ) single point, with a search for lower electronic states, 2 runs (81 to 84 atoms): 14 to 15 s each on one H200.", "ωB97M-V single point, with a search for lower electronic states, 2 runs (81 to 84 atoms): 39 to 40 s each on one H200.", "r²SCAN+rVV10 force constants by finite differences in the DFT code, 7 runs (81 to 86 atoms): 735 to 1,469 s each on 16 vCPUs (AMD EPYC 9755, Intel Xeon 6975P-C, Intel Xeon Platinum 8488C).", "r²SCAN+rVV10 force constants by finite differences in the DFT code, 2 runs (2 to 5 atoms): 20 to 86 s each on 8 vCPUs (AMD EPYC).", "HSE06-D3(BJ) single point, with a search for lower electronic states, 2 runs (84 to 86 atoms): 17 to 20 s each on one H100.", "ωB97M-V single point, with a search for lower electronic states (86 atoms): 42 s on one H100.", "rev-vdW-DF2 single points on 3 structures in the DFT code, with a search for lower electronic states (86 atoms): 355 s on 16 vCPUs (Intel Xeon).", "RPBE single points on 3 structures in the DFT code, with a search for lower electronic states (86 atoms): 155 s on 16 vCPUs (AMD EPYC).", "HSE06-D3(BJ) single points on 3 structures in the DFT code, with a search for lower electronic states (86 atoms): 2,648 s on 16 vCPUs (AMD EPYC 9755).", "search for open lines to the bond with the learned potential PET-MAD and D3(BJ) (86 atoms): 726 s on 16 vCPUs (AMD EPYC).", "r²SCAN+rVV10 search for a direct attack in the DFT code, with the learned potential PET-MAD choosing the steps (86 atoms): 748 s on 16 vCPUs (Intel Xeon)."]}